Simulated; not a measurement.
{"material": "amorphous SiO₂/largely crystalline HfO₂ with an oxide layer of Nd, at 3.6×10¹⁴ cations/cm²", "family": "thinner and thicker dipole layers between amorphous silica and largely crystalline hafnia", "design": {"dopant": "Nd", "codopant": null, "share": 50, "cations": 4}, "added_cations_1e14_per_cm2": {"Nd": 3.63}, "method": "Learned potentials made this structure. NEP89 quenched the two films, and PET-MAD relaxed them, and then, with every mass set to 25 u, melted the middle of the stack at 5000 K, held it at 3200 K for 4.5 ps, cooled it to 1400 K in 9 ps and then to 100 K, and relaxed it. r²SCAN in our DFT code at 500 eV (PAW, Γ point, dipole correction) then relaxed it for up to 12 steps, towards 0.12 eV/Å. Atoms tagged 0 stayed where the potentials put them, and those tagged 2 moved as one body. The undoped stacks' and crystalline oxides' values were calculated beforehand in our DFT code, with the same PAW files. A threshold shift is the vacuum step of a blank, which is the same stack with a layer of HfO₂, less this stack's. The learned potential is poor for open 4f shells, so it melted La in place of Nd, and only the DFT relaxation tells the two apart. There Nd is trivalent, with its 4f electrons held in the core, so their levels are left out of the gap. The blank's layer has as many cations as this one. What HSE06 adds to the blank is taken from a blank with eight. No cell was tested for whether bonds still join the silica to the hafnia.", "check_against_measurements": "At this dose the method failed its check. With La, Al and Y, mean shifts from the blank were 0.165 V off, where predicting no shift gives 0.166, though the three came out in the measured order. From the stack with no layer, which wasn't the check's zero, they were 0.05 V off. The measured values were interpolated or scaled from other doses, and the other elements and quantities are unchecked at this one. No measured shift was compared for Nd.", "limits": "There is no silicon channel, gate metal or fixed charge, and the layer was put at the interface by hand. The potentials have no explicit long-range electrostatics. PET-MAD's energies favour large dipoles more than r²SCAN's do, so it probably exaggerates differences between layers. The slab's free faces can set its gap. The melt's height is fixed by an assumed volume for each oxide, which the added thickness mostly repeats.", "note": "This is one small glass. Its step scatters from glass to glass by 0.6 to 1.2 V, depending on the layer, so only the mean of many is a prediction. A state's shares are as our DFT code divides it among the atoms, and another division would give other shares.", "caution": "Some of these results are doubtful; see the notes after them.", "zero_of_the_shifts": "The blank only adds HfO₂ to HfO₂, which should shift nothing, yet its vacuum step lies 0.21 ± 0.05 V from that of the stack with no layer, for an unknown cause. So the zero of these shifts is unsure by about that much, and those from the blank were mostly more negative than the measured ones.", "threshold_shift_of_all_cells_V": {"mean": -0.3, "standard_error": 0.073, "cells": 127, "mean_from_the_stack_with_no_layer": -0.086}, "r2SCAN": {"vacuum_step_hafnia_less_silica_eV": -2.27, "slab_gap_eV": 3.722, "highest_filled_state_shares": {"O": 0.96, "Si": 0.03, "Hf": 0.0, "Nd": 0.01}, "lowest_empty_state_shares": {"O": 0.44, "Si": 0.0, "Hf": 0.55, "Nd": 0.01}, "threshold_shift_V": 1.585, "largest_force_left_eV_per_angstrom": 0.775, "dopants": {"Nd": {"effective_coordination_number": 4.85, "oxygen_bond_angstrom": 2.353, "share_of_its_oxygens_on_Si": 0.44, "share_of_its_oxygens_on_Hf": 0.78}}, "Si_O_Si_bridges": 41, "oxygens_on_one_Si": 14, "O_O_bonds": 0}, "structure_from_the_learned_potentials": {"cell_angstrom": [10.5, 10.5, 28.0], "elements": "O O O Si O Si Si Si O O O O O O Si O Si Si O O O O O O Si O Si O O Si Si Si O Si O O O Si Si O O O O O O O O Si O O O Si O Si O O O O O O Si O Si O Si O Si O Si O Si O O O O O O O Hf O O O O O O Hf Hf Hf O Hf O Hf O O Hf O O O O O O O O O O Hf O O Hf O O O O Hf O Hf Hf O O O O Hf O Hf O O Hf O O O Hf Hf O O Hf Hf Hf Hf O Hf Hf O O Hf O O Nd O Nd O Nd O O Nd", "tags": "1010001111111110011110001100010101011111001110111010111000000010011100001121121121221222111112221212112112221122111122222121122111112122222122211111111111", "positions_angstrom": [[4.827, 5.819, 12.953], [4.009, 0.845, 5.749], [1.729, 10.446, 12.083], [4.506, 9.771, 5.864], [3.148, 3.468, 6.216], [2.521, 4.906, 6.813], [4.241, 6.386, 9.033], [9.275, 2.95, 9.218], [6.596, 7.175, 11.296], [0.643, 8.015, 10.214], [6.785, 2.09, 12.605], [1.942, 9.485, 14.56], [3.065, 7.415, 9.439], [8.273, 8.821, 14.804], [5.263, 5.736, 14.568], [4.399, 2.02, 8.109], [7.486, 9.611, 6.055], [4.126, 2.266, 9.698], [5.105, 8.444, 16.611], [3.605, 0.881, 10.388], [7.892, 9.066, 12.218], [7.993, 0.663, 5.914], [10.472, 0.589, 6.299], [8.596, 8.468, 5.641], [7.338, 8.556, 10.775], [6.02, 4.344, 14.838], [9.773, 7.464, 6.197], [3.448, 8.718, 5.153], [9.188, 4.302, 8.326], [3.189, 0.683, 11.936], [3.411, 1.947, 6.812], [1.464, 3.885, 10.395], [0.634, 7.739, 5.308], [8.91, 8.499, 13.339], [2.069, 1.305, 7.47], [10.388, 9.933, 17.169], [2.457, 7.326, 12.013], [1.039, 10.327, 13.552], [1.887, 7.036, 10.544], [8.244, 2.845, 10.441], [2.666, 6.396, 6.105], [0.243, 10.16, 8.694], [8.675, 8.537, 9.829], [2.918, 3.31, 9.979], [1.413, 5.5, 10.192], [9.349, 5.873, 6.124], [6.248, 9.487, 9.956], [9.556, 5.611, 14.22], [4.303, 10.314, 12.726], [8.902, 1.745, 8.192], [5.544, 2.698, 10.339], [9.834, 4.478, 6.838], [4.756, 5.552, 10.318], [6.856, 2.984, 11.286], [0.34, 2.976, 9.637], [1.863, 9.152, 6.993], [10.144, 7.732, 7.774], [6.03, 9.548, 5.282], [9.42, 3.087, 6.033], [0.948, 4.583, 6.987], [9.185, 1.55, 6.592], [3.348, 5.159, 8.17], [5.766, 5.806, 11.558], [7.209, 9.273, 7.618], [2.166, 7.961, 5.879], [4.023, 5.879, 15.692], [10.151, 8.654, 9.126], [6.768, 4.572, 11.678], [1.078, 0.036, 7.354], [4.611, 9.432, 7.462], [5.838, 8.989, 8.416], [5.655, 7.423, 8.805], [8.647, 4.262, 13.998], [2.993, 3.429, 14.902], [1.766, 4.33, 22.795], [8.322, 4.256, 18.05], [3.31, 5.377, 18.442], [4.205, 0.821, 22.845], [7.222, 7.793, 16.171], [9.392, 6.946, 13.243], [1.801, 2.583, 20.838], [0.571, 1.315, 14.151], [1.765, 0.83, 22.791], [7.017, 7.824, 22.796], [0.747, 0.894, 19.225], [5.642, 4.324, 21.322], [0.394, 4.326, 21.319], [8.31, 6.073, 22.419], [6.322, 5.99, 17.05], [6.709, 2.598, 18.512], [7.201, 9.853, 16.933], [7.316, 5.923, 18.787], [0.347, 4.455, 19.249], [4.207, 4.323, 22.846], [5.642, 0.822, 21.323], [9.455, 0.826, 22.847], [9.542, 2.837, 16.21], [1.803, 9.574, 20.837], [5.805, 0.855, 19.053], [9.458, 4.325, 22.845], [6.103, 7.116, 14.607], [1.258, 5.344, 16.888], [9.774, 2.578, 21.029], [0.551, 5.006, 14.249], [1.565, 2.733, 17.546], [8.309, 9.573, 22.421], [9.779, 9.578, 21.032], [4.526, 2.573, 21.032], [2.892, 4.207, 16.7], [8.242, 7.521, 17.998], [7.052, 6.075, 20.836], [9.777, 6.075, 21.026], [4.111, 2.858, 17.825], [1.401, 9.523, 18.41], [5.691, 7.479, 19.178], [10.037, 2.921, 18.136], [8.308, 2.575, 22.422], [4.527, 9.572, 21.029], [7.053, 9.569, 20.838], [7.017, 4.327, 22.792], [1.767, 7.824, 22.789], [5.143, 10.335, 17.266], [1.803, 6.072, 20.833], [4.452, 6.894, 17.721], [8.738, 6.093, 15.633], [4.527, 6.072, 21.029], [0.391, 0.828, 21.322], [6.84, 2.454, 16.53], [2.637, 7.881, 17.997], [3.182, 0.115, 18.216], [7.853, 4.141, 15.822], [1.431, 6.163, 18.625], [9.459, 7.823, 22.842], [4.739, 0.556, 15.616], [0.394, 7.824, 21.317], [5.645, 7.822, 21.322], [3.058, 6.072, 22.418], [3.057, 2.574, 22.42], [4.207, 7.822, 22.846], [2.748, 1.954, 18.902], [3.058, 9.571, 22.42], [7.051, 2.573, 20.839], [7.014, 0.823, 22.792], [1.378, 3.184, 13.744], [1.099, 3.653, 11.93], [0.357, 7.917, 19.203], [8.482, 9.691, 18.846], [5.979, 4.346, 19.253], [5.051, 2.129, 14.085], [8.56, 1.608, 18.57], [9.086, 0.564, 15.568], [10.084, 9.624, 13.386], [3.044, 2.08, 12.766], [3.65, 8.33, 13.613]]}, "structure_after_r2SCAN": {"cell_angstrom": [10.5, 10.5, 28.0], "elements": "O O O Si O Si Si Si O O O O O O Si O Si Si O O O O O O Si O Si O O Si Si Si O Si O O O Si Si O O O O O O O O Si O O O Si O Si O O O O O O Si O Si O Si O Si O Si O Si O O O O O O O Hf O O O O O O Hf Hf Hf O Hf O Hf O O Hf O O O O O O O O O O Hf O O Hf O O O O Hf O Hf Hf O O O O Hf O Hf O O Hf O O O Hf Hf O O Hf Hf Hf Hf O Hf Hf O O Hf O O Nd O Nd O Nd O O Nd", "tags": "1010001111111110011110001100010101011111001110111010111000000010011100001121121121221222111112221212112112221122111122222121122111112122222122211111111111", "positions_angstrom": [[5.127, 6.126, 13.013], [4.009, 0.845, 5.749], [1.997, 10.622, 11.968], [4.506, 9.771, 5.864], [3.148, 3.468, 6.216], [2.521, 4.906, 6.813], [4.25, 6.395, 9.035], [9.33, 2.95, 9.207], [6.782, 7.202, 11.156], [0.632, 7.959, 10.19], [6.768, 2.15, 12.473], [1.737, 9.398, 14.347], [3.037, 7.4, 9.372], [8.815, 9.245, 14.747], [5.758, 5.964, 14.536], [4.399, 2.02, 8.109], [7.486, 9.611, 6.055], [4.249, 2.329, 9.687], [5.949, 8.679, 16.682], [3.997, 0.961, 10.511], [7.769, 9.188, 12.26], [7.993, 0.663, 5.914], [10.472, 0.589, 6.299], [8.596, 8.468, 5.641], [7.376, 8.676, 10.756], [6.33, 4.474, 14.871], [9.773, 7.464, 6.197], [3.448, 8.718, 5.153], [9.188, 4.302, 8.326], [3.483, 0.763, 12.024], [3.411, 1.947, 6.812], [1.519, 3.826, 10.455], [0.634, 7.739, 5.308], [9.086, 8.841, 13.159], [2.069, 1.305, 7.47], [11.11, 10.07, 17.258], [2.512, 7.318, 11.926], [1.092, 10.447, 13.304], [1.884, 7.0, 10.487], [8.331, 2.911, 10.452], [2.666, 6.396, 6.105], [0.243, 10.16, 8.694], [8.72, 8.699, 9.854], [2.98, 3.275, 10.028], [1.444, 5.439, 10.25], [9.349, 5.873, 6.124], [6.224, 9.522, 9.944], [9.93, 5.985, 14.063], [4.429, 10.282, 12.895], [8.902, 1.745, 8.192], [5.674, 2.919, 10.144], [9.834, 4.478, 6.838], [4.752, 5.656, 10.397], [6.909, 3.083, 11.192], [0.39, 2.969, 9.648], [1.863, 9.152, 6.993], [10.144, 7.732, 7.774], [6.03, 9.548, 5.282], [9.42, 3.087, 6.033], [0.948, 4.583, 6.987], [9.185, 1.55, 6.592], [3.348, 5.159, 8.17], [5.893, 5.923, 11.515], [7.209, 9.273, 7.618], [2.166, 7.961, 5.879], [4.567, 6.182, 15.7], [10.17, 8.668, 9.119], [6.82, 4.641, 11.684], [1.078, 0.036, 7.354], [4.611, 9.432, 7.462], [5.838, 8.989, 8.416], [5.655, 7.423, 8.805], [8.871, 4.744, 13.891], [3.299, 3.685, 14.859], [2.662, 4.43, 22.84], [9.106, 4.641, 17.939], [4.052, 5.549, 18.357], [5.1, 0.921, 22.89], [7.977, 8.046, 16.111], [9.648, 7.302, 13.122], [2.697, 2.684, 20.884], [0.788, 1.384, 14.111], [2.66, 0.93, 22.837], [7.913, 7.925, 22.841], [1.65, 0.887, 19.32], [6.538, 4.425, 21.367], [1.29, 4.427, 21.365], [9.206, 6.174, 22.465], [7.033, 6.116, 17.017], [7.776, 2.778, 18.554], [8.034, 10.137, 17.047], [7.998, 6.165, 18.797], [1.251, 4.56, 19.323], [5.103, 4.423, 22.891], [6.538, 0.923, 21.368], [10.351, 0.926, 22.893], [10.285, 3.332, 15.798], [2.699, 9.675, 20.883], [6.782, 1.081, 19.067], [10.354, 4.425, 22.89], [6.839, 7.149, 14.643], [1.774, 5.318, 17.006], [10.67, 2.678, 21.075], [0.891, 5.31, 14.076], [2.232, 2.756, 17.417], [9.204, 9.673, 22.466], [10.674, 9.678, 21.077], [5.421, 2.673, 21.077], [3.559, 4.322, 16.664], [8.926, 7.779, 18.02], [7.948, 6.176, 20.882], [10.672, 6.176, 21.071], [4.705, 3.032, 17.752], [2.195, 9.64, 18.374], [6.402, 7.535, 19.196], [10.885, 3.607, 17.689], [9.203, 2.675, 22.468], [5.423, 9.672, 21.075], [7.949, 9.67, 20.884], [7.913, 4.427, 22.838], [2.662, 7.924, 22.834], [5.974, 10.585, 17.326], [2.699, 6.172, 20.878], [5.182, 7.088, 17.623], [9.362, 6.443, 15.595], [5.423, 6.173, 21.074], [1.287, 0.929, 21.367], [7.702, 2.706, 16.565], [3.358, 7.992, 17.869], [3.999, 0.268, 18.225], [8.264, 4.521, 15.746], [2.227, 6.295, 18.692], [10.354, 7.924, 22.887], [5.592, 0.855, 15.708], [1.29, 7.924, 21.362], [6.541, 7.923, 21.368], [3.954, 6.172, 22.463], [3.953, 2.675, 22.466], [5.103, 7.922, 22.891], [3.394, 2.071, 18.862], [3.954, 9.672, 22.465], [7.946, 2.674, 20.885], [7.91, 0.924, 22.838], [1.552, 3.344, 13.84], [1.187, 3.548, 12.004], [1.182, 8.045, 19.248], [9.388, 9.849, 18.855], [6.869, 4.434, 19.286], [5.287, 2.29, 14.063], [9.683, 1.981, 18.265], [9.68, 0.973, 15.803], [10.164, 9.958, 12.673], [3.321, 2.16, 12.868], [3.53, 8.323, 13.556]]}, "notes_on_the_results": {"known_limit": "Where our DFT code holds a lanthanide's 4f shell in the core, it uses pslibrary's PAW files with an added f projector. That projector was set by agreement with VASP, so a repeat in VASP isn't wholly independent. "}, "run_times": ["melt and quench of 2 cells with the learned potential PET-MAD, 64 runs (154 atoms): 2,499 to 5,071 s each on 4 vCPUs (AMD EPYC, Intel Xeon).", "r²SCAN relaxation in our DFT code, 127 runs (154 atoms): 107 to 627 s each on 16 vCPUs (AMD EPYC, Intel Xeon).", "HSE06 single point in our DFT code, 4 runs (154 atoms): 523 to 857 s each on 16 vCPUs (AMD EPYC, Intel Xeon)."]}